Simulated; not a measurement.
{"material": "amorphous Fe₆₈Ta₁₆P₉Cu₇", "nominal_atomic_percent": {"Cu": 7.0, "Fe": 68.0, "P": 9.0, "Ta": 16.0}, "how_its_cells_were_made": "The learned potential PET-OMat-S 1.0 cooled 4 melts of about 100 atoms (starting temperature 2000 to 2100 K) at 22 to 23 K/ps, with its pressure corrected to DFT's, to 45% of their starting temperature, and then to 300 K in a few ps. VASP, in r²SCAN at one k-point, with collinear spin from a ferromagnetic start, then relaxed each glass's atoms and volume at 0 K. So fast a quench leaves more disorder than a real glass has, and the composition may really crystallise or unmix.", "cell": "Number 1 of 4. One cell's values scatter about the glass's.", "atoms_in_the_cell": {"Cu": 7, "Fe": 68, "P": 9, "Ta": 16}, "structure": {"method": "A learned potential's quench, relaxed in r²SCAN by VASP.", "cubic_cell_side_angstrom": 10.868, "positions_angstrom": {"Cu": [[6.94, 9.27, 0.87], [3.72, 6.63, 5.89], [4.83, 9.77, 3.04], [2.27, 6.65, 7.76], [7.06, 3.6, 2.04], [8.09, 6.7, 1.31], [8.29, 10.57, 2.45]], "Fe": [[4.44, 2.32, 8.95], [3.25, 0.6, 2.59], [9.2, 10.77, 4.67], [10.42, 9.81, 6.39], [9.37, 4.54, 1.51], [9.8, 6.4, 3.48], [8.05, 5.8, 7.83], [7.61, 3.64, 6.31], [5.26, 1.46, 4.61], [5.82, 7.65, 2.42], [2.78, 5.04, 2.21], [5.16, 9.18, 9.26], [5.33, 2.83, 6.67], [10.35, 7.27, 5.97], [7.26, 0.61, 6.39], [5.79, 5.27, 5.97], [10.11, 1.99, 9.25], [3.82, 10.29, 5.29], [3.72, 4.14, 10.51], [10.53, 2.2, 0.88], [4.36, 6.35, 9.4], [10.57, 6.0, 8.09], [7.86, 5.03, 10.28], [3.54, 4.42, 7.89], [3.1, 10.85, 9.29], [9.55, 8.7, 1.28], [2.93, 1.88, 6.98], [2.24, 9.92, 0.85], [2.98, 8.26, 9.87], [1.47, 3.73, 0.89], [8.06, 8.96, 6.05], [8.68, 4.09, 3.98], [10.16, 2.11, 3.7], [4.51, 9.98, 0.64], [7.26, 9.88, 8.49], [1.28, 5.55, 5.87], [8.05, 6.36, 5.51], [5.91, 0.51, 10.13], [1.06, 2.86, 5.5], [10.47, 4.26, 10.2], [7.2, 7.38, 9.86], [1.8, 8.42, 5.69], [7.65, 1.81, 4.22], [8.95, 7.97, 7.98], [9.8, 6.72, 10.25], [5.88, 7.74, 4.89], [10.65, 8.82, 4.2], [5.88, 2.95, 10.84], [0.43, 6.07, 1.41], [0.37, 0.01, 10.24], [9.4, 10.72, 8.23], [1.63, 2.39, 2.96], [2.24, 9.36, 3.33], [3.72, 8.69, 7.45], [7.08, 5.78, 3.38], [6.71, 10.25, 4.37], [0.77, 8.32, 0.01], [9.85, 4.64, 5.98], [3.85, 1.48, 0.31], [8.25, 2.81, 10.75], [4.98, 0.42, 7.63], [0.79, 0.87, 7.88], [1.77, 6.73, 3.88], [5.95, 4.52, 8.68], [5.99, 3.71, 4.22], [1.95, 2.42, 9.65], [4.59, 5.83, 3.55], [9.03, 3.86, 8.35]], "P": [[2.27, 10.34, 7.05], [0.67, 8.13, 2.27], [5.83, 9.55, 6.51], [8.61, 1.94, 2.06], [3.09, 1.78, 4.58], [1.7, 1.29, 0.87], [3.79, 7.94, 3.98], [5.16, 7.81, 0.16], [9.54, 9.04, 9.87]], "Ta": [[5.64, 5.46, 0.89], [0.12, 10.73, 2.25], [9.66, 1.89, 6.41], [0.77, 8.71, 8.38], [0.86, 3.74, 7.82], [8.63, 0.29, 10.8], [3.06, 7.41, 1.52], [7.27, 1.95, 8.52], [8.15, 8.28, 3.5], [4.29, 3.11, 2.31], [1.73, 5.8, 10.08], [0.48, 4.46, 3.51], [6.06, 7.26, 7.52], [6.13, 1.01, 1.89], [3.29, 4.19, 5.01], [1.13, 0.29, 4.92]]}}, "density": {"method": "The volume that VASP's r²SCAN gave after the learned potential's quench.", "known_error": "Against 31 measured amorphous metals it was 3% high on average, and its root-mean-square error in a change was 9%.", "g_per_cm3": 9.59}}